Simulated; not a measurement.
{"step": "WH2Cp2* + H* → WHCp2* + H2*", "abbreviations": {"Cp": "cyclopentadienyl, C5H5"}, "face": "W(110)", "about": "Part of a network of reactions for the thermal atomic layer deposition of W on itself. The slab was cut from the crystal at rev-vdW-DF2's lattice (a = 3.172 Å), and is 6.7 Å thick, with its lowest 50% of atoms held. In rev-vdW-DF2's tests of this slab with Cl, CO and an adatom, a finer k-mesh than the energies' moved an energy of adsorption by up to 0.04 eV (2.1%), a wider cell (where the site was the same) by 0.010 eV (0.5%), and more held layers by 0.02 eV (0.8%), where the percentages are of those energies' mean size.", "method": "Plane-wave PAW DFT in our DFT code. rev-vdW-DF2 made the structures and vibrations, from starts that learned potentials proposed, and r²SCAN+rVV10, optB88-vdW and RPBE are single points on those structures. optB88-vdW is close kin to rev-vdW-DF2, so their agreement shows little, and RPBE has no dispersion, so it binds large fragments too weakly. A star marks what is adsorbed. Each fragment is alone in its cell on a clean face, where a film that grows is crowded and rough. Energies are electronic, with no zero-point energy unless they say so. The slab is W100, with its lowest 50 atoms held, in a cell of 1.78 nm² by 27.5 Å, with a dipole correction. Its k-mesh is 2×2 shifted for structures and 3×3 shifted for energies, which are extrapolated from a Gaussian smearing of 0.2 eV. Each energy had a search for lower electronic states. rev-vdW-DF2's also tested for a magnet, and the other methods have spin only where it found one. Wavenumbers are with the slab held still, so by the reduced mass the stretch of a bond to one of its atoms is too low, by up to about half where that atom is much the lighter. Reactants and products are each at their lowest found, and apart, from runs that aren't among those timed here. For a metal complex that any cycle doses, a whole silane, H2, O2, O3 and N2O, that is only among the forms in which it lands from the gas. Atoms count as bonded within 1.22 times the sum of their covalent radii plus 0.1 Å, and hollows of different stacking aren't told apart.", "search": "The learned potential PET-MAD began 18 scans and 40 guesses with the bonds half made, and refined the lowest, which it also tried at 24 other places. Another learned potential climbed from 32 copies of the lowest tops. A second search began from a low pose of WH2Cp2* that DFT had relaxed. DFT tried 3 of the lowest paths, and a lower one may exist. Moves between sites and conformers are taken to be faster than the step. One calculator jumped between all these structures, which is the likely cause of any warning on its trajectory's energy.", "known_errors": ["Against 15 barriers of small molecules on Ru, Rh, Ir and NiAl, derived from measurements (three are those of functionals that match molecular beams, one of them RPBE), the mean absolute error was 0.41 eV (46% of the mean size) in rev-vdW-DF2, 0.50 (55%) in r²SCAN+rVV10, 0.35 (39%) in optB88-vdW and 0.16 (18%) in RPBE. On average rev-vdW-DF2 put the 7 from the gas 0.56 eV (77%) too low, the 5 splittings on the surface 0.29 eV (31%) too low and the 3 recombinations 0.28 eV (22%) too high. In rev-vdW-DF2, 29 differences between them of over 0.2 eV (0.87 on average) were 58% off, and 86% had the right sign. So rev-vdW-DF2 missed our pass mark (0.2 eV and 25%, with differences under 50% off and 85% right in sign). RPBE met it. Trends between faces are barely tested. No measured case had a halogen, a precursor or a large ligand, or was on Mo or a silicide.", "In all 26 whole reactions that were checked against tabulated enthalpies (of metal halides, carbonyls and RuO₄), all four methods put the way from the gaseous precursor to the film too far uphill, by a mean 1.6 to 1.9 eV a molecule (47% to 57% of the mean size). Their spread doesn't show this error, and how it's shared among the steps is unknown.", "A random 162 steps were searched again on PET-MAD alone, about three times as hard and from another seed. In rev-vdW-DF2 its top was over 0.1 eV lower (about 14% of a typical barrier) in 24, and that much higher in 11. Only 10 of the lower ones were converged saddles that lead to the products, and those were at most 0.5 eV lower.", "As a test of the program alone, VASP made r²SCAN+rVV10 single points on the same structures for 1099 steps of smaller fragments without spin. Its barriers differed from our DFT code's by a mean 0.004 eV (0.6% of their mean size), and by at most 0.03."], "outcome": "The top is a saddle that was converged on DFT's forces, with a negative curvature along its mode. DFT relaxations from its two sides gave the structures before and after it. Those could stop at 0.05 eV/Å, so either may be a shelf and no true minimum.", "top_above_the_reactants_eV": {"rev-vdW-DF2": 1.85, "r²SCAN+rVV10": 1.97, "optB88-vdW": 1.88, "RPBE": 1.88, "range": "0.12 eV, 6% of their mean size (0.12 eV without RPBE)"}, "reaction_energy_eV": {"rev-vdW-DF2": 0.87, "r²SCAN+rVV10": 0.92, "optB88-vdW": 0.89, "RPBE": 0.78, "range": "0.14 eV, 16% of their mean size (0.05 eV without RPBE)", "signs": "agree"}, "rates": {"about": "By transition-state theory, at kT/h over the highest in free energy of the top and the two sides, with no tunnelling, diffusion or count of equivalent paths. Where two fragments meet, a constant is per site, and is to be multiplied by both coverages. The adsorbate's atoms vibrate harmonically on a rigid slab, with imaginary modes and those under 50 cm⁻¹ raised to that, which understates the entropy of what is loosely bound.", "°C": [200, 300, 400], "forward": {"rev-vdW-DF2_zero_point_change_to_the_top_eV": -0.06, "rev-vdW-DF2_prefactor_over_the_top_at_300_°C_per_s": "2.5e+13", "log10_rate_constant_per_s": {"rev-vdW-DF2": [-5.8, -2.3, 0.1], "r²SCAN+rVV10": [-7.0, -3.3, -0.7], "optB88-vdW": [-6.0, -2.5, 0.0], "RPBE": [-6.1, -2.5, -0.1], "range": [1.2, 1.0, 0.8], "range_without_RPBE": [1.2, 1.0, 0.8]}}, "backward": {"rev-vdW-DF2_zero_point_change_to_the_top_eV": -0.02, "rev-vdW-DF2_prefactor_over_the_top_at_300_°C_per_s": "2.6e+12", "log10_rate_constant_per_s": {"rev-vdW-DF2": [2.2, 4.0, 5.3], "r²SCAN+rVV10": [1.5, 3.4, 4.8], "optB88-vdW": [2.2, 4.0, 5.3], "RPBE": [0.9, 3.0, 4.4], "range": [1.3, 1.0, 0.9], "range_without_RPBE": [0.7, 0.6, 0.5]}}}, "in_rev-vdW-DF2": {"apart": {"WH2Cp2*": "W to 4 W; C to 3 W; C to 1 W (×3); C to 2 W; H to 1 W (×2)", "H*": "H to 3 W", "WHCp2*": "W to 4 W; C to 2 W (×4); C to 1 W; H to 1 W", "H2*": "H to 1 W (×2)"}, "along_the_path": {"before": {"eV_against_the_top_on_the_structures_mesh": -1.04, "parting_W1–H23_Å": 1.98, "forming_H23–H24_Å": 2.26, "bonded": "W to 4 W; C to 3 W (×2); C to 1 W (×2); C to 2 W; H to 1 W (×2); H to 2 W"}, "top": {"eV_against_the_top_on_the_structures_mesh": 0.0, "parting_W1–H23_Å": 2.3, "forming_H23–H24_Å": 0.8, "bonded": "W to 4 W; C to 3 W; C to 1 W (×3); C to 2 W; H to 1 W"}, "after": {"eV_against_the_top_on_the_structures_mesh": -0.59, "parting_W1–H23_Å": 4.72, "forming_H23–H24_Å": 0.75, "bonded": "W to 4 W; C to 3 W; C to 1 W (×3); C to 2 W; H to 1 W"}}, "at_the_top": {"bonds_to_the_slab_Å": {"W1–W(s)": [2.7, 2.72, 2.81, 3.21], "C12–W(s)": [2.47, 2.56, 2.59], "C14–W(s)": [2.15], "C16–W(s)": [2.37], "C18–W(s)": [2.2], "C20–W(s)": [2.29, 2.41], "H22–W(s)": [1.9]}, "own_bonds_Å": {"W1–C2": 2.37, "W1–C4": 2.4, "C2–C4": 1.42, "W1–C6": 2.39, "C4–C6": 1.42, "W1–C8": 2.38, "C6–C8": 1.43, "W1–C10": 2.35, "C2–C10": 1.44, "C8–C10": 1.43, "C12–C14": 1.49, "C14–C16": 1.46, "W1–C18": 2.38, "C16–C18": 1.52, "C12–C20": 1.53, "C18–C20": 1.54, "W1–H22": 1.78}, "bader_charge_e": -1.33, "bader_charges_e": {"W1": 0.87, "C2": -0.2, "C4": -0.1, "C6": -0.13, "C8": -0.14, "C10": -0.14, "C12": -0.35, "C14": -0.22, "C16": -0.27, "C18": -0.41, "C20": -0.36}, "work_function_eV": {"clean": 5.04, "with_it": 3.9}, "d_band_centre_of_the_bonded_atoms_when_clean_eV": 0.01, "largest_move_of_a_slab_atom_Å": 0.19, "wavenumbers_cm-1": "524i 58 62 94 99 109 126 137 191 238 259 263 293 309 317 368 406 440 494 527 552 563 576 614 659 665 668 685 755 787 790 795 805 817 840 859 881 884 890 924 945 952 955 976 995 998 1026 1046 1079 1098 1152 1162 1220 1222 1241 1327 1336 1354 1392 1403 1511 2804 2821 2923 2938 2975 3080 3126 3132 3139 3147 3506", "structure_Å": "W1 0.00 0.00 2.17; C2 1.83 -1.33 2.87; H3 2.58 -1.89 2.27; C4 2.03 -0.05 3.46; H5 2.84 0.63 3.21; C6 0.96 0.21 4.36; H7 0.83 1.11 4.95; C8 0.10 -0.93 4.35; H9 -0.78 -1.06 4.97; C10 0.63 -1.88 3.43; H11 0.23 -2.87 3.20; C12 -3.81 2.87 1.91; H13 -4.77 3.07 2.43; C14 -2.72 3.85 2.20; H15 -2.87 4.73 2.82; C16 -1.46 3.13 2.05; H17 -0.53 3.56 2.45; C18 -1.71 1.65 2.32; H19 -1.49 1.38 3.38; C20 -3.20 1.47 1.98; H21 -3.69 0.71 2.61; H22 0.93 1.49 1.89; H23 -1.96 -1.18 2.38; H24 -1.99 -0.85 3.10; W(s) 1.18 1.21 0.04; W(s) 2.00 -1.39 0.09; W(s) -1.63 1.13 0.18; W(s) -0.74 -1.46 0.03; W(s) -4.37 1.18 0.04; W(s) -5.29 3.77 0.02; W(s) -2.51 3.85 0.05"}}, "notes": ["Whatever has over nine atoms other than H is in a wider cell than the rest. Each energy is taken against its own cell's clean slab."], "doubts": ["Some of these results are doubtful; see the notes after them."], "notes_on_the_results": {"doubts": ["WH2Cp2* has a ring that lies on the slab, and holds its W by only one carbon, so it's well on the way to splitting.", "WHCp2* has a ring that lies on the slab, and holds its W by only one carbon, so it's well on the way to splitting."]}, "run_times": ["a search for a fragment's poses with the learned potential PET-MAD (123 atoms): 2,678 s on 16 vCPUs (Intel Xeon).", "a search for a step's saddles with the learned potential PET-MAD, 2 runs (124 atoms): 3,118 to 4,107 s each on 16 vCPUs (Intel Xeon).", "rev-vdW-DF2 search for a saddle and its ends in our DFT code, with the learned potential PET-MAD choosing the steps, 2 runs (124 atoms): 2,653 to 5,648 s each on 16 vCPUs (AMD EPYC).", "rev-vdW-DF2 relaxation of a slab in our DFT code (100 atoms): 89 s on 16 vCPUs (AMD EPYC).", "rev-vdW-DF2 single point on a slab in our DFT code, with a search for lower electronic states, 2 runs (100 atoms): 181 to 1,308 s each on 16 vCPUs (AMD EPYC, Intel Xeon).", "r²SCAN+rVV10 single point on a slab in our DFT code, with a search for lower electronic states, 2 runs (100 to 124 atoms): 733 to 1,417 s each on 16 vCPUs (Intel Xeon).", "optB88-vdW single point on a slab in our DFT code, with a search for lower electronic states, 2 runs (100 to 124 atoms): 203 to 369 s each on 16 vCPUs (AMD EPYC, Intel Xeon).", "RPBE single point on a slab in our DFT code, with a search for lower electronic states, 2 runs (100 to 124 atoms): 161 to 181 s each on 16 vCPUs (Intel Xeon).", "searches for saddles and their ends with a learned potential, and not DFT (124 atoms): 22 s on one shared H100.", "a run of our DFT code that needed more memory (124 atoms): 1,050 s on 16 vCPUs (Intel Xeon).", "rev-vdW-DF2 single point on a slab in our DFT code, with a search for lower electronic states (124 atoms): 753 s on 32 vCPUs (AMD EPYC).", "rev-vdW-DF2 force constants of an adsorbate by finite differences in our DFT code, 4 runs (124 atoms): 1,331 to 3,206 s each on 16 vCPUs (AMD EPYC, Intel Xeon)."]}